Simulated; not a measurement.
{"formula": "LaY2Ag2", "space_group": "Cmcm", "property": "relaxed structure and formation energy", "method": {"name": "r²SCAN", "program": "dft", "known_error": "On alloys and other crystals with few anions or none in our tests, it missed measured formation enthalpies by 0.05 eV per atom and volumes by 1.5% on average. Its competing phases and elements may have used any of our builds. Put on one zero, their energies agreed within 0.13 meV per atom in nine of ten, but about one magnetic run in fifty ended in another state."}, "notes": ["A learned potential took the relaxation's first steps, and DFT finished it. No distortion of lower symmetry was looked for, except any that an order of spins or orbitals brings, so the crystal may be unstable against one.", "The hull is built from a list of measured and predicted phases of these elements, in the same method. Most of those were relaxed by a learned potential and then loosely by DFT, which in a few left the potential's cell as it was.", "In our tests the cohesive energies of 22 transition metals missed by 0.4 eV per atom on average, and a compound carries its elements' errors in proportion.", "The states at the Fermi level are averaged over about 0.1 eV.", "A label such as Y1 counts that element's sites, in the structure's order.", "The formation energy is relative to double hcp La, hcp Y (ferromagnetic in r²SCAN, unlike the real metal; the moments lower that metal by about 40 meV per Y atom) and fcc Ag.", "Our list of phases has no other structure of this formula, so none was compared."], "structure": {"cell": {"a": 3.673, "b": 27.379, "c": 5.397}, "sites": [["La", "4c", 0, 0.1429, 0.25], ["Y", "4c", 0, 0.7676, 0.25], ["Y", "4c", 0, 0.9531, 0.25], ["Ag", "4c", 0, 0.3584, 0.25], ["Ag", "4c", 0, 0.5416, 0.25]], "relaxed_in": "r²SCAN", "before_relaxation": {"source": "a calculated one from the Alexandria database", "space_group": "Cmcm", "cell": {"a": 3.673, "b": 27.454, "c": 5.419}, "sites": [["La", "4c", 0, 0.1443, 0.25], ["Y", "4c", 0, 0.7664, 0.25], ["Y", "4c", 0, 0.953, 0.25], ["Ag", "4c", 0, 0.3584, 0.25], ["Ag", "4c", 0, 0.543, 0.25]]}}, "values": {"formation_energy_eV_per_atom": -0.206, "energy_above_hull_meV_per_atom": 53, "cohesive_energy_eV_per_atom": 3.79, "band_gap_eV": 0.0, "states_at_fermi_level_per_eV_per_atom": 0.86, "unenhanced_sommerfeld_coefficient_mJ_per_K2_per_mol_of_atoms": 2.03, "density_g_per_cm3": 6.52, "volume_Å3_per_atom": 27.14, "magnetic_order": "none", "dimensions_of_bonding": 3, "is_polar": false, "nearest_neighbours_Å": {"Y–Ag": 3.04, "La–Ag": 3.26}, "neighbours": {"La": "6 Ag (4 at 3.26 and 2 at 3.33 Å), 6 Y (2 at 3.65, 2 at 3.77 and 2 at 3.88 Å) and 2 La at 3.67 Å", "Y1": "2 Ag at 3.09 Å (73° apart), 6 Y (4 at 3.40 and 2 at 3.67 Å) and 4 La (2 at 3.65 and 2 at 3.88 Å)", "Y2": "8 Ag (2 at 3.04, 2 at 3.18 and 4 at 3.27 Å), 4 Y (2 at 3.67 and 2 at 3.72 Å) and 2 La at 3.77 Å", "Ag1": "4 Y (2 at 3.09 and 2 at 3.18 Å), 4 La at 3.26 Å and 2 Ag at 3.67 Å", "Ag2": "6 Y (2 at 3.04 and 4 at 3.27 Å), 2 La at 3.33 Å and 4 Ag (2 at 3.53 and 2 at 3.67 Å)"}, "lowest_mixture_of_other_formulas": [{"formula": "YAg", "space_group": "Pm-3m", "share_of_atoms": 0.8, "formation_energy_eV_per_atom": -0.323, "structure_is_from": "the Materials Project"}, {"formula": "La", "share_of_atoms": 0.2}], "energy_above_that_mixture_meV_per_atom": 53}, "notes_on_the_results": {"notes": ["No lower state came from starting with parallel or opposed spins."]}, "run_times": {"relaxation_and_ground_state": ["The learned potential PET-MAD, first guess at the structure, which DFT may not use (10 atoms): 17 s on 4 vCPUs (AMD EPYC).", "r²SCAN single point, 13 runs (10 atoms): from 18 s (160 k-points, light settings) to 67 s (160 k-points, spin-polarised, light settings) on 4 vCPUs (AMD EPYC), summing to 9.2 min.", "r²SCAN single point, 6 runs: from 13 s (10 atoms, 405 k-points) to 49 s (20 atoms, 80 k-points, spin-polarised, light settings) on 16 vCPUs (AMD EPYC), summing to 3.3 min.", "r²SCAN relaxation, 2 runs (10 atoms): 16 s (160 k-points, 5 steps) and 20 s (405 k-points, 4 steps) on 16 vCPUs (AMD EPYC).", "r²SCAN single point with band energies (10 atoms, 288 k-points, bands at 152 k-points): 16 s on 16 vCPUs (AMD EPYC).", "Together these used 1.7 vCPU-hours."]}}